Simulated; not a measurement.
{"formula": "K2BrF8", "space_group": "C2/m", "property": "relaxed structure and formation energy", "method": {"name": "r²SCAN", "program": "dft", "known_error": "On oxides and halides in our tests, it missed measured formation enthalpies by 0.07 eV per atom and volumes by 1% on average. Its competing phases and elements may have used any of our builds. Put on one zero, their energies agreed within 0.13 meV per atom in nine of ten, but about one magnetic run in fifty ended in another state."}, "notes": ["A learned potential took the relaxation's first steps, and DFT finished it. No distortion of lower symmetry was looked for, except any that an order of spins or orbitals brings, so the crystal may be unstable against one.", "The hull is built from a list of measured and predicted phases of these elements, in the same method. Most of those were relaxed by a learned potential and then loosely by DFT, which in a few left the potential's cell as it was.", "A label such as F1 counts that element's sites, in the structure's order.", "The formation energy is relative to bcc K, solid Br₂ and F₂ molecules.", "Our list of phases has no other structure of this formula, so none was compared.", "Where the moments lie on non-metals, the gap in r²SCAN can be far narrower than a hybrid functional's.", "r²SCAN can choose the wrong magnetic order, or give one to a crystal that really has none."], "caution": "Some of these results are doubtful; see the notes after them.", "structure": {"cell": {"a": 10.998, "b": 8.02, "c": 4.905, "beta": 113.83}, "sites": [["K", "4i", 0.331, 0, 0.6949], ["Br", "2a", 0, 0, 0], ["F", "4i", 0.1073, 0, 0.7885], ["F", "4i", 0.4301, 0, 0.2947], ["F", "8j", 0.1116, 0.165, 0.2527]], "relaxed_in": "r²SCAN", "before_relaxation": {"source": "a calculated one from the Alexandria database", "space_group": "C2/m", "cell": {"a": 11.097, "b": 8.157, "c": 5.034, "beta": 113.24}, "sites": [["K", "4i", 0.3315, 0, 0.6959], ["Br", "2a", 0, 0, 0], ["F", "4i", 0.1059, 0, 0.7862], ["F", "4i", 0.4296, 0, 0.2974], ["F", "8j", 0.112, 0.1641, 0.2453]]}}, "values": {"formation_energy_eV_per_atom": -1.661, "energy_above_hull_meV_per_atom": 36, "cohesive_energy_eV_per_atom": 2.58, "band_gap_eV": 2.36, "gap_is_direct": false, "least_direct_gap_eV": 2.38, "density_g_per_cm3": 2.6, "volume_Å3_per_atom": 17.99, "magnetic_order": "ferromagnetic", "kind_of_order_is_decided_in_this_method": false, "net_moment_μB_per_formula_unit": 1.0, "dimensions_of_bonding": 3, "is_polar": false, "nearest_neighbours_Å": {"Br–F": 1.86, "F–F": 1.98, "K–F": 2.6}, "neighbours": {"K": "8 F at 2.60 to 2.84 Å", "Br": "6 F (2 at 1.86 and 4 at 1.89 Å) [BrF₆ octahedron]", "F1": "1 Br at 1.86 Å and 1 K at 2.68 Å", "F2": "1 F at 1.98 Å and 3 K (1 at 2.60, 1 at 2.61 and 1 at 2.69 Å)", "F3": "1 Br at 1.89 Å and 2 K at 2.75 and 2.84 Å"}, "shortest_distances_of_other_pairs_Å": {"K–K": 3.71}, "lowest_mixture_of_other_formulas": [{"formula": "KBrF6", "space_group": "R-3", "share_of_atoms": 0.727, "formation_energy_eV_per_atom": -1.566, "structure_is_by_analogy": true}, {"formula": "KF2", "space_group": "I4/mmm", "share_of_atoms": 0.273, "formation_energy_eV_per_atom": -2.048, "structure_is_from": "our own calculations"}], "energy_above_that_mixture_meV_per_atom": 36}, "notes_on_the_results": {"notes": ["The lowest orders that were compared lie within 1 meV per magnetic atom of each other, so in this method the crystal would order only below about 10 K, if at all, unless other pairs of spins couple more strongly.", "The relaxed crystal is itself among the listed phases, one from Alexandria.", "The magnetic order is undecided, since the lowest states are too close to rank with confidence.", "The band gap is indirect, from Γ to the zone-boundary point k = (0, 0, 0.5). Both edges of the gap belong to the minority spin. The least direct gap within one spin lies at the zone-boundary point k = (0, 0, 0.5). Here k is in the reciprocal axes of the conventional cell."]}, "run_times": {"relaxation_and_ground_state": ["The learned potential PET-MAD, first guess at the structure, which DFT may not use (11 atoms): 15 s on 4 vCPUs (AMD EPYC).", "r²SCAN single point, 7 runs (11 atoms): from 8 s (45 k-points, light settings) to 17 s (45 k-points, spin-polarised) on 4 vCPUs (Intel Xeon), summing to 83 s.", "r²SCAN single point, 13 runs (spin-polarised): from 7 s (22 atoms, 30 k-points, light settings) to 33 s (22 atoms, 128 k-points) on 16 vCPUs (Intel Xeon), summing to 2.6 min.", "r²SCAN relaxation (11 atoms, 45 k-points, spin-polarised, 6 steps): 7 s on 16 vCPUs (Intel Xeon).", "r²SCAN single point (11 atoms, 45 k-points, spin-polarised, light settings): 25 s on 4 vCPUs (Intel Xeon).", "r²SCAN single point with band energies, 2 runs (11 atoms, 256 k-points, spin-polarised): 20 s (bands at 105 k-points) and 20 s (bands at 35 k-points) on 16 vCPUs.", "Together these used 63 vCPU-minutes."]}}